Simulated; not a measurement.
{"formula": "CoRh4Ir4", "space_group": "I4/mmm", "property": "magnetic ground state among collinear orders", "method": {"name": "r²SCAN", "program": "dft", "known_error": "On metals of V to Ni other than oxides and halides in our tests, it told rightly whether a magnet has a net moment or is an antiferromagnet in 82 of 96, made strong magnets' net moments 14% too large on average, and gave moments to 13 of 22 that have no magnetic order. Its competing phases and elements may have used any of our builds. Put on one zero, their energies agreed within 0.13 meV per atom in nine of ten, but about one magnetic run in fifty ended in another state."}, "notes": ["The moments are spins alone, and a site's is that within a sphere whose radius is about 0.4 of its atom's shortest bond.", "The values with spin–orbit coupling rest on a further run, with no atom moved and the spins started along c. All the others leave it out.", "r²SCAN puts the magnetic metals Cr, Fe and Co too low in energy beside many of their compounds, so one that has been made can seem unstable, most of all where that element is among its competing phases.", "Plain r²SCAN's moments in the antiferromagnetic metals that we tested were about right where the measured ones are large, but 1 to 2 μB too high where those are about 2 μB or less. Plain r²SCAN also gives moments, small or large, to many metals that have no magnetic order."], "caution": "Some of these results are doubtful; see the notes after them.", "structure": {"cell": {"a": 8.054, "c": 3.791}, "sites": [["Co", "2a", 0, 0, 0], ["Rh", "8i", 0.3291, 0, 0], ["Ir", "8h", 0.3346, 0.3346, 0]], "relaxed_in": "r²SCAN", "starting_structure": "a calculated one from the Alexandria database"}, "values": {"magnetic_order": "antiferromagnetic", "kind_of_order_is_decided_in_this_method": true, "net_moment_μB_per_formula_unit": 0.0, "site_moments_μB": {"Co": [1.96, -1.96], "Rh": [0.04, -0.04], "Ir": [0.16, -0.16]}, "with_spin_orbit": {"sizes_of_spin_moments_μB": {"Co": 1.94, "Ir": 0.15}}, "without_it_on_the_same_k_points": {"sizes_of_spin_moments_μB": {"Co": 1.95, "Ir": 0.16}}, "list_of_orders": [{"order": "the ground state's order (spins opposed in none of the Co–Co pairs at 3.79 Å and all at 6.00 Å)", "energy_meV_per_magnetic_atom": -44}, {"order": "spins opposed in none of the Co–Co pairs at 3.79 Å and half at 6.00 Å", "energy_meV_per_magnetic_atom": -39}, {"order": "parallel spins", "energy_meV_per_magnetic_atom": 0}, {"order": "spins opposed in all of the Co–Co pairs at 3.79 Å and half at 6.00 Å", "energy_meV_per_magnetic_atom": 8.9}]}, "ground_state": {"method": "r²SCAN", "program": "dft", "energy_above_hull_meV_per_atom": 24}, "notes_on_the_results": {"notes": ["By their coarse meshes of k-points, the list's energies can be several meV off.", "Spins are parallel out to 3.79 Å, and opposed in all of the Co–Co pairs at 6.00 Å and in none at 7.58 Å. The spins form alternating (100) layers, 4.0 Å apart.", "This is the lowest state found from five collinear starts. The list's distances and energies, per Co, are from rougher runs with fewer k-points, on the structure relaxed from parallel spins. With the two compared states relaxed and with the full k-points, this state lies 37 meV per Co below parallel spins. The list leaves out the state without moments, which lies at +238."]}}